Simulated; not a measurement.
{"formula": "SrGaGe2", "space_group": "P-3m1", "property": "Bader charges", "method": {"name": "r²SCAN, with Bader's analysis of the density", "program": "our DFT code", "known_error": "In our tests on over 100 crystals, our DFT code's and VASP's mean charges of an element differed by 0.01 e in the median, and by about 0.3 e at most, in perchlorates, where our DFT code's match a calculation with all the electrons."}, "notes": ["Sites are numbered by element in the order of the structure's list, and are given only where an element's atoms differ by 0.05 e or more.", "A Bader charge is not an oxidation state: in a salt it's usually smaller, and in an alloy it also counts how the atoms share the space.", "Our own script averages the atoms' charges, and gives any maximum of the density on a bond between two like atoms of a non-metal or metalloid to those atoms.", "Electrons between the atoms, as in an electride, count as an atom's unless the density has a maximum there."], "structure": {"cell": {"a": 4.208, "c": 12.541}, "sites": [["Sr", "2c", 0, 0, 0.2028], ["Ga", "2d", "1/3", "2/3", 0.42], ["Ge", "2d", "1/3", "2/3", 0.0389], ["Ge", "2d", "1/3", "2/3", 0.6345]], "relaxed_in": "r²SCAN", "starting_structure": "a calculated one, made by putting other elements into a structure from the Materials Project or the Crystallography Open Database and relaxing it with the learned potential PET-OMat"}, "values": {"mean_charges_e": {"Sr": 1.37, "Ga": 0.31, "Ge": -0.84}, "charges_of_unlike_sites_e": {"Ge1": -0.68, "Ge2": -1.0}, "mean_basin_volumes_Å3": {"Sr": 20.0, "Ga": 18.9, "Ge": 28.6}}, "ground_state": {"method": "r²SCAN", "program": "our DFT code", "energy_above_hull_meV_per_atom": 30, "magnetic_order": "none"}, "run_times": {"this_property": ["Our DFT code, r²SCAN single point with Bader charges (8 atoms, 576 k-points): 19 s on 4 vCPUs (Intel Xeon)."]}}